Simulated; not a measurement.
{"series": "A metal's adatom takes a ligand from the terrace and desorbs (the metal and its face: Ru on Ru(10-10); the element that it takes: F; its other ligands, which are O atoms: 2; the atoms of that element on the cell's terrace: 4)", "what_changes": "the atoms of that element that it already has", "about": "These values are gathered from the members' own records, and the series may have further members that aren't given here. A pair of members is compared in the methods that have both. The methods disagree on it if two put it in opposite orders, each by more than any stated margin, and it's otherwise too close to tell if one is within that margin. Signs are counted likewise. A percentage is null where the mean size is within the margin. Agreement between methods doesn't show that they're right.", "quantities": [{"quantity": "the barrier to the ligand's uptake, from the lowest earlier minimum, in eV", "methods_and_checks": ["Plane-wave PAW DFT on slabs in the DFT code, with no zero-point terms. A learned potential proposed the structures, r²SCAN+rVV10 converged them, and any other method is a single point on those. This sort of step hasn't been checked against measurements. In a related check of 14 measured bonds of H, O, Cl and I atoms to metals, r²SCAN+rVV10 overbound by a mean 12% (28% in the four with a halogen), where RPBE erred by 5%. The methods' agreement is therefore also counted without them. Each member's path starts from just one arrangement. So a difference of several tenths of an eV, or as much as a barrier itself, may only reflect the side from which the ligand comes, or a missed path."]}, {"quantity": "the reaction energy of the ligand's uptake, to the lowest adsorbed product found, in eV"}, {"quantity": "the desorption energy of the lowest adsorbed product found, in eV"}, {"quantity": "the reaction energy, to the product in the gas, in eV", "methods_and_checks": ["Plane-wave PAW DFT on slabs in the DFT code, with no zero-point terms. A learned potential proposed the structures, r²SCAN+rVV10 converged them, and any other method is a single point on those. This sort of step hasn't been checked against measurements. In a related check of 14 measured bonds of H, O, Cl and I atoms to metals, r²SCAN+rVV10 overbound by a mean 12% (28% in the four with a halogen), where RPBE erred by 5%. The methods' agreement is therefore also counted without them."], "agreement": {"margin": 0.03, "rev-vdW-DF2 against r²SCAN+rVV10": {"on_each_pair's_order": {"agree": 0, "disagree": 0, "too_close_to_tell": 1}, "mean_difference": -0.59, "mean_absolute_difference_as_percent_of_the_mean_size": 9.5}, "RPBE against r²SCAN+rVV10": {"on_each_pair's_order": {"agree": 0, "disagree": 1}, "mean_difference": -2.31, "mean_absolute_difference_as_percent_of_the_mean_size": 37.2}}}]}